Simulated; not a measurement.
{"material": "amorphous SiO₂/largely crystalline HfO₂ with an oxide layer of 75% B and 25% Sn", "family": "dipole layers between amorphous silica and largely crystalline hafnia", "design": {"dopant": "Sn", "codopant": "B", "share": 75}, "added_cations_1e14_per_cm2": {"B": 5.44, "Sn": 1.81}, "method": "Learned potentials made this structure. NEP89 quenched the two films, and PET-MAD relaxed them, and then, with every mass set to 25 u, melted the middle of the stack at 5000 K, held it at 3200 K for 4.5 ps, cooled it to 1400 K in 9 ps and then to 100 K, and relaxed it. r²SCAN at 500 eV (PAW, Γ point, dipole correction) then relaxed it for up to 12 steps, towards 0.12 eV/Å. Atoms tagged 0 stayed where the potentials put them, and those tagged 2 moved as one body. The undoped stacks' and crystalline oxides' values were calculated beforehand in the DFT code, with the same PAW files. A threshold shift is the vacuum step of a blank, which is the same stack with a layer of HfO₂, less this stack's.", "check_against_measurements": "This method missed its check: for six elements, differences between mean shifts were 0.32 V off, where 0.25 was allowed and predicting no change gives 0.44. That supports a large change's direction, and not its size. The other quantities are unchecked. No measured shift was compared for B. No measured shift was compared for Sn.", "limits": "There is no silicon channel, gate metal or fixed charge, and the layer was put at the interface by hand. The potentials have no explicit long-range electrostatics. PET-MAD's energies favour large dipoles more than r²SCAN's do, so it probably exaggerates differences between layers. The slab's free faces can set its gap. The melt's height is fixed by an assumed volume for each oxide, which the added thickness mostly repeats.", "note": "This is one small glass. Its step scatters from glass to glass by 0.6 to 1.2 V, depending on the layer, so only the mean of many is a prediction. A state's shares are as the DFT code divides it among the atoms, and another division would give other shares.", "zero_of_the_shifts": "The blank only adds HfO₂ to HfO₂, which should shift nothing, yet its vacuum step lies 0.26 ± 0.05 V from that of the stack with no layer, for an unknown cause. So the zero of these shifts is unsure by about that much, and those from the blank were mostly more negative than the measured ones. This layer's mean shift is negative from the blank and positive from the stack with no layer, so the calculation doesn't show which way it moves a threshold.", "threshold_shift_of_all_cells_V": {"mean": -0.013, "standard_error": 0.08, "cells": 111, "mean_from_the_stack_with_no_layer": 0.24}, "r2SCAN": {"vacuum_step_hafnia_less_silica_eV": -1.431, "slab_gap_eV": 3.223, "highest_filled_state_shares": {"Si": 0.0, "O": 0.96, "Hf": 0.04, "B": 0.0, "Sn": 0.0}, "lowest_empty_state_shares": {"Si": 0.02, "O": 0.54, "Hf": 0.04, "B": 0.05, "Sn": 0.36}, "threshold_shift_V": -0.874, "largest_force_left_eV_per_angstrom": 0.106, "dopants": {"B": {"effective_coordination_number": 2.97, "oxygen_bond_angstrom": 1.367, "share_of_its_oxygens_on_Si": 0.5, "share_of_its_oxygens_on_Hf": 0.39}, "Sn": {"effective_coordination_number": 4.43, "oxygen_bond_angstrom": 1.995, "share_of_its_oxygens_on_Si": 0.56, "share_of_its_oxygens_on_Hf": 0.56}}, "Si_O_Si_bridges": 39, "oxygens_on_one_Si": 21, "O_O_bonds": 0}, "structure_from_the_learned_potentials": {"cell_angstrom": [10.5, 10.5, 29.0], "elements": "Si O Si Si Si O O Si O O Si O O O O O Si O Si O O O O Si O Si Si O O O O Si O O O Si Si Si O O O Si Si Si Si O Si O O O O O O Si O O Si O O O O O O O O O Si O O Si O O Hf Hf O O O O Hf O Hf O O O O O O O Hf O O O O Hf Hf O O O Hf Hf O O Hf Hf O O O Hf O O O O O O O Hf Hf O Hf O O O O O O O O Hf O Hf O Hf Hf O O Hf O Hf O Hf O Hf Hf O O O O B O O O Sn O O B O B B O Sn O B O B O", "tags": "000101000001100001110101011000110100001110110110101011000011010011101011212221211122111211212222122122212211221122212211112211121211211221221111111111111111111111111", "positions_angstrom": [[4.517, 4.554, 6.294], [3.075, 4.313, 6.987], [4.161, 9.939, 6.311], [6.216, 8.643, 12.388], [8.043, 7.101, 6.377], [4.19, 0.554, 10.348], [4.951, 3.144, 5.637], [3.866, 0.668, 8.792], [1.1, 3.578, 8.654], [8.564, 9.489, 8.742], [5.426, 1.963, 6.654], [8.784, 0.497, 11.083], [9.924, 6.018, 11.943], [9.339, 2.092, 8.382], [1.422, 2.11, 6.547], [8.844, 5.83, 5.78], [1.598, 0.598, 7.127], [7.296, 8.988, 11.17], [3.549, 10.11, 11.5], [4.707, 9.108, 11.966], [9.036, 8.365, 6.439], [4.997, 4.818, 11.866], [6.899, 2.22, 7.22], [2.425, 7.335, 16.525], [2.257, 0.732, 8.606], [6.238, 5.718, 11.359], [8.614, 9.527, 10.369], [7.51, 6.721, 7.874], [4.508, 1.939, 8.008], [8.569, 0.456, 6.485], [2.962, 0.554, 12.685], [0.754, 9.151, 11.634], [5.689, 4.797, 7.401], [2.228, 1.951, 17.912], [2.621, 10.382, 6.092], [6.006, 6.187, 8.173], [9.541, 4.578, 6.496], [8.461, 1.982, 7.001], [2.231, 9.293, 10.983], [5.925, 6.052, 9.789], [10.015, 8.73, 10.673], [9.264, 9.726, 7.275], [4.08, 4.281, 13.052], [6.957, 9.654, 18.247], [1.624, 3.633, 7.101], [0.32, 0.102, 12.258], [9.19, 4.573, 11.817], [5.227, 0.574, 5.839], [6.246, 7.017, 12.331], [0.638, 4.596, 6.236], [0.757, 5.959, 14.317], [5.017, 7.252, 7.452], [4.882, 4.226, 14.461], [3.772, 9.151, 18.4], [9.304, 4.631, 8.129], [4.519, 5.859, 5.303], [5.155, 7.275, 5.826], [0.322, 10.137, 7.32], [7.049, 8.895, 16.563], [10.241, 8.976, 16.247], [6.736, 7.377, 5.442], [6.971, 10.447, 19.797], [4.384, 8.617, 5.404], [4.37, 9.854, 7.95], [0.83, 8.049, 12.805], [9.758, 3.667, 10.581], [10.351, 6.84, 13.278], [8.979, 3.137, 5.979], [9.134, 7.278, 17.92], [10.008, 3.449, 9.014], [2.75, 5.185, 13.32], [9.1, 7.371, 14.125], [3.718, 2.806, 22.177], [1.874, 6.29, 19.523], [8.962, 1.396, 21.692], [3.72, 1.434, 23.651], [1.971, 3.924, 21.875], [4.56, 1.043, 14.895], [0.22, 2.81, 22.172], [7.343, 2.45, 20.09], [5.591, 1.473, 19.52], [8.872, 4.538, 18.198], [5.467, 1.396, 21.691], [3.716, 6.694, 23.622], [1.933, 2.215, 14.07], [7.292, 7.639, 20.102], [6.448, 9.23, 13.903], [1.974, 9.181, 21.863], [5.419, 6.884, 19.58], [9.33, 1.955, 17.938], [7.219, 4.255, 23.696], [1.842, 4.65, 18.142], [3.715, 4.252, 23.697], [0.222, 8.064, 22.143], [5.467, 5.402, 23.261], [8.967, 3.921, 21.88], [9.586, 3.824, 13.188], [3.725, 9.49, 23.681], [8.972, 0.14, 23.269], [8.463, 7.543, 15.994], [5.467, 3.922, 21.885], [0.221, 4.255, 23.69], [7.222, 8.061, 22.147], [3.681, 3.75, 18.284], [0.218, 6.694, 23.615], [5.464, 6.649, 21.669], [0.308, 2.488, 20.053], [8.813, 0.968, 19.658], [5.476, 9.179, 21.866], [1.971, 6.654, 21.665], [3.622, 2.815, 12.517], [6.327, 0.513, 17.525], [7.216, 1.436, 23.652], [0.223, 9.492, 23.681], [0.221, 1.435, 23.642], [6.97, 4.364, 17.27], [3.723, 8.062, 22.145], [7.216, 6.695, 23.624], [8.732, 6.193, 19.528], [3.557, 7.967, 19.895], [0.122, 5.229, 19.852], [10.23, 2.83, 16.044], [8.963, 6.651, 21.666], [7.226, 9.491, 23.686], [6.746, 5.489, 18.988], [3.85, 5.43, 19.461], [2.055, 9.583, 18.404], [1.97, 5.402, 23.254], [7.503, 5.882, 16.112], [7.216, 2.808, 22.178], [0.159, 0.009, 19.681], [0.045, 8.87, 18.391], [8.968, 5.402, 23.256], [3.688, 2.543, 20.012], [0.262, 7.744, 20.03], [5.474, 0.14, 23.27], [1.975, 1.398, 21.69], [0.145, 3.669, 18.5], [8.971, 9.179, 21.864], [1.974, 0.14, 23.267], [1.179, 0.248, 15.515], [2.052, 0.87, 19.608], [2.903, 1.206, 16.03], [1.958, 8.524, 15.521], [5.554, 2.957, 18.186], [3.729, 7.698, 17.398], [9.072, 1.164, 13.374], [0.924, 9.422, 15.71], [3.984, 0.043, 19.435], [4.95, 4.864, 16.771], [5.562, 8.711, 18.563], [10.427, 2.349, 14.147], [7.815, 2.802, 16.259], [3.967, 10.115, 16.887], [2.855, 1.848, 13.056], [2.756, 6.068, 15.545], [9.025, 2.473, 16.692], [4.413, 4.147, 15.737], [3.452, 3.245, 16.161], [5.703, 10.149, 15.643], [7.609, 4.857, 11.545], [9.525, 0.588, 12.226], [8.635, 9.756, 18.366], [2.095, 5.743, 14.379], [1.3, 7.152, 17.707]]}, "structure_after_r2SCAN": {"cell_angstrom": [10.5, 10.5, 29.0], "elements": "Si O Si Si Si O O Si O O Si O O O O O Si O Si O O O O Si O Si Si O O O O Si O O O Si Si Si O O O Si Si Si Si O Si O O O O O O Si O O Si O O O O O O O O O Si O O Si O O Hf Hf O O O O Hf O Hf O O O O O O O Hf O O O O Hf Hf O O O Hf Hf O O Hf Hf O O O Hf O O O O O O O Hf Hf O Hf O O O O O O O O Hf O Hf O Hf Hf O O Hf O Hf O Hf O Hf Hf O O O O B O O O Sn O O B O B B O Sn O B O B O", "tags": "000101000001100001110101011000110100001110110110101011000011010011101011212221211122111211212222122122212211221122212211112211121211211221221111111111111111111111111", "positions_angstrom": [[4.517, 4.554, 6.294], [3.075, 4.313, 6.987], [4.161, 9.939, 6.311], [6.39, 8.454, 12.302], [8.043, 7.101, 6.377], [4.268, 0.53, 10.324], [4.951, 3.144, 5.637], [3.866, 0.668, 8.792], [1.1, 3.578, 8.654], [8.564, 9.489, 8.742], [5.426, 1.963, 6.654], [8.886, 0.317, 11.079], [10.19, 5.9, 11.715], [9.339, 2.092, 8.382], [1.422, 2.11, 6.547], [8.844, 5.83, 5.78], [1.598, 0.598, 7.127], [7.522, 8.688, 11.128], [3.731, 9.983, 11.434], [4.941, 9.035, 11.846], [9.036, 8.365, 6.439], [5.165, 4.546, 11.635], [6.899, 2.22, 7.22], [2.794, 6.895, 16.274], [2.257, 0.732, 8.606], [6.303, 5.619, 11.273], [8.762, 9.37, 10.336], [7.51, 6.721, 7.874], [4.508, 1.939, 8.008], [8.569, 0.456, 6.485], [3.122, 0.332, 12.68], [0.952, 9.048, 11.481], [5.689, 4.797, 7.401], [2.56, 1.468, 17.663], [2.621, 10.382, 6.092], [6.006, 6.187, 8.173], [9.541, 4.578, 6.496], [8.461, 1.982, 7.001], [2.444, 9.159, 10.857], [5.926, 6.087, 9.769], [10.217, 8.631, 10.508], [9.264, 9.726, 7.275], [4.198, 4.009, 12.772], [7.32, 9.125, 18.047], [1.624, 3.633, 7.101], [0.52, 0.001, 12.085], [9.283, 4.557, 11.734], [5.227, 0.574, 5.839], [6.224, 6.841, 12.321], [0.638, 4.596, 6.236], [0.996, 5.794, 14.103], [5.017, 7.252, 7.452], [5.008, 3.895, 14.163], [4.137, 8.66, 18.159], [9.304, 4.631, 8.129], [4.519, 5.859, 5.303], [5.155, 7.275, 5.826], [0.322, 10.137, 7.32], [7.364, 8.421, 16.366], [10.619, 8.508, 16.006], [6.736, 7.377, 5.442], [7.337, 9.92, 19.578], [4.384, 8.617, 5.404], [4.37, 9.854, 7.95], [1.028, 7.953, 12.661], [9.806, 3.524, 10.595], [10.595, 6.696, 13.072], [8.979, 3.137, 5.979], [9.535, 6.736, 17.651], [10.008, 3.449, 9.014], [2.897, 4.966, 12.989], [9.29, 7.134, 13.879], [4.096, 2.243, 21.898], [2.228, 5.762, 19.255], [9.339, 0.832, 21.413], [4.098, 0.87, 23.373], [2.348, 3.361, 21.596], [4.922, 0.721, 14.753], [0.597, 2.246, 21.894], [7.715, 1.92, 19.804], [5.958, 0.969, 19.247], [9.193, 3.98, 17.944], [5.844, 0.832, 21.412], [4.093, 6.13, 23.344], [2.013, 2.061, 13.866], [7.667, 7.107, 19.807], [6.726, 9.021, 13.78], [2.351, 8.617, 21.584], [5.777, 6.369, 19.303], [9.683, 1.395, 17.661], [7.596, 3.691, 23.417], [2.205, 4.152, 17.889], [4.093, 3.688, 23.419], [0.599, 7.5, 21.865], [5.844, 4.839, 22.982], [9.344, 3.358, 21.602], [9.566, 3.901, 13.188], [4.102, 8.926, 23.403], [9.349, -0.424, 22.99], [8.779, 7.112, 15.789], [5.844, 3.358, 21.606], [0.598, 3.691, 23.411], [7.599, 7.497, 21.869], [4.043, 3.259, 18.031], [0.595, 6.13, 23.336], [5.842, 6.086, 21.39], [0.696, 1.949, 19.765], [9.178, 0.423, 19.394], [5.853, 8.615, 21.587], [2.348, 6.09, 21.386], [3.657, 2.58, 12.228], [6.731, 0.038, 17.346], [7.593, 0.872, 23.374], [0.6, 8.928, 23.403], [0.598, 0.872, 23.364], [7.295, 3.885, 16.965], [4.1, 7.498, 21.866], [7.593, 6.131, 23.345], [9.096, 5.646, 19.241], [3.919, 7.445, 19.624], [0.472, 4.696, 19.565], [10.557, 2.574, 15.93], [9.34, 6.087, 21.387], [7.603, 8.927, 23.408], [7.085, 4.983, 18.674], [4.22, 4.924, 19.196], [2.423, 9.078, 18.16], [2.348, 4.839, 22.975], [7.868, 5.416, 15.838], [7.593, 2.244, 21.9], [0.52, -0.529, 19.43], [0.42, 8.348, 18.138], [9.346, 4.838, 22.977], [4.069, 2.032, 19.739], [0.637, 7.2, 19.762], [5.851, -0.424, 22.991], [2.352, 0.834, 21.411], [0.514, 3.149, 18.216], [9.348, 8.616, 21.585], [2.351, -0.424, 22.988], [1.544, -0.197, 15.298], [2.397, 0.355, 19.344], [3.212, 0.788, 15.795], [2.344, 8.092, 15.28], [5.9, 2.449, 17.881], [4.113, 7.23, 17.126], [9.333, 1.147, 13.247], [1.301, 8.982, 15.472], [4.341, -0.462, 19.2], [5.273, 4.408, 16.489], [5.908, 8.22, 18.342], [10.567, 2.442, 13.978], [8.165, 2.296, 15.974], [4.32, 9.671, 16.661], [2.913, 1.658, 12.871], [3.034, 5.628, 15.272], [9.356, 2.02, 16.493], [4.639, 3.756, 15.464], [3.709, 2.838, 15.908], [6.047, 9.818, 15.509], [7.747, 4.899, 11.396], [9.733, 0.49, 12.128], [8.996, 9.201, 18.134], [2.322, 5.478, 14.108], [1.68, 6.663, 17.449]]}, "run_times": ["melt and quench of 2 cells with the learned potential PET-MAD, 64 runs (165 atoms): 3,891 to 7,274 s each on 4 vCPUs (AMD EPYC).", "r²SCAN relaxation, 127 runs (165 atoms): 132 to 909 s each on 16 vCPUs (AMD EPYC, Intel Xeon).", "HSE06 single point, 4 runs (165 atoms): 714 to 772 s each on 16 vCPUs (Intel Xeon)."]}